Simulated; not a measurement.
{"formula": "PbCuAsO4", "space_group": "P-1", "property": "electric field gradients and quadrupole couplings", "method": {"name": "r²SCAN", "program": "dft", "known_error": "In our tests on 74 crystals, 83 quadrupole couplings of various elements lay typically 10% from the measured ones, and within 25% four times in five, though small ones can be far off."}, "notes": ["The gradients are for atoms at rest. Vzz is the tensor's principal value of largest size. A coupling is the size of eQVzz/h, for the isotope's tabulated quadrupole moment Q (Stone, IAEA, INDC(NDS)-0833, 2021). A site's number counts its element's sites in the structure's order.", "Spin–orbit coupling is left out, which can move the gradients at and beside Pb. In our tests it moved some heavy elements' by next to nothing, and Bi's in Bi₂Se₃ by over half.", "We haven't compared a gradient at Pb with measurement, so the known error doesn't cover it.", "The remaining notes are on the crystal's structure and ground state.", "r²SCAN binds monovalent Cu in oxides too weakly against divalent Cu and the metal, by about 0.1 eV for each Cu atom in our test against measurement. So it makes Cu₂O unstable against CuO and Cu, though the real one is stable.", "r²SCAN puts Cu's and Ag's filled d levels too high, so such a compound's gap is typically 0.8 to 1.5 eV too narrow, and can close.", "With spin–orbit coupling a gap in r²SCAN is usually too narrow, so it needn't be nearer the real one than the gap without."], "caution": "Some of these results are doubtful; see the notes after them.", "values": {"sites": {"Pb": {"Vzz_1e21_V_per_m2": -19.3, "asymmetry": 0.5}, "Cu": {"Vzz_1e21_V_per_m2": -9.22, "asymmetry": 0.24, "Vzz_axis": "towards a neighbouring O", "isotope": "63Cu", "quadrupole_coupling_size_MHz": 49.1, "highest_NQR_line_MHz": 24.8}, "As": {"Vzz_1e21_V_per_m2": -1.99, "asymmetry": 0.88, "isotope": "75As", "quadrupole_coupling_size_MHz": 15.0, "highest_NQR_line_MHz": 8.4}, "O1": {"Vzz_1e21_V_per_m2": 12.9, "asymmetry": 0.45, "isotope": "17O", "quadrupole_coupling_size_MHz": 8.01, "highest_NQR_line_MHz": 2.32}, "O2": {"Vzz_1e21_V_per_m2": 11.8, "asymmetry": 0.65, "isotope": "17O", "quadrupole_coupling_size_MHz": 7.28, "highest_NQR_line_MHz": 2.04}, "O3": {"Vzz_1e21_V_per_m2": 12.6, "asymmetry": 0.53, "isotope": "17O", "quadrupole_coupling_size_MHz": 7.81, "highest_NQR_line_MHz": 2.23}, "O4": {"Vzz_1e21_V_per_m2": 11.7, "asymmetry": 0.58, "isotope": "17O", "quadrupole_coupling_size_MHz": 7.25, "highest_NQR_line_MHz": 2.06}}}, "structure": {"cell": {"a": 4.865, "b": 5.847, "c": 7.996, "alpha": 78.23, "beta": 74.97, "gamma": 84.06}, "sites": [["Pb", "2i", 0.0645, 0.2917, 0.3203], ["Cu", "2i", 0.377, 0.809, 0.9945], ["As", "2i", 0.4231, 0.2007, 0.6853], ["O", "2i", 0.2249, 0.3727, 0.5604], ["O", "2i", 0.2354, 0.9664, 0.8088], ["O", "2i", 0.2702, 0.9059, 0.4368], ["O", "2i", 0.4907, 0.3672, 0.8213]], "relaxed_in": "r²SCAN", "starting_structure": "a calculated one from the Materials Project"}, "ground_state": {"method": "r²SCAN", "program": "dft", "energy_above_hull_meV_per_atom": 5, "magnetic_order": "none"}, "notes_on_the_results": {"notes": ["By Löwdin's projections, Cu's d orbitals hold 9.66 electrons, and dxy + dx²−y² − (dxz + dyz)/2 − dz² is +0.28, with z along the axis of Vzz. These counts move charge from anions to cations, so they compare only between sites with like neighbours, and to about 0.03 electron. A positive imbalance makes Vzz more positive, but uneven p orbitals, which aren't counted, often outweigh it.", "Where the asymmetry is near 1, Vzz's sign and axis say little."]}, "run_times": {"this_property": ["r²SCAN single point with electric field gradients (14 atoms, 192 k-points): 12 s on 16 vCPUs (AMD EPYC).", "r²SCAN single point (14 atoms, 192 k-points): 15 s on 16 vCPUs (AMD EPYC).", "Together these used 7.2 vCPU-minutes."]}}